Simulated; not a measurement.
{"formula": "PdCl2", "space_group": "Pnnm", "property": "refractive index and optical absorption", "method": {"name": "r²SCAN+rVV10 by independent particles, moved to HSE06's gap, without excitons, local fields, phonons or spin–orbit coupling", "program": "dft", "known_error": "In our tests on 54 crystals with direct gaps over 1.2 eV, it missed the refractive index measured below the gap by 3% on average, while Abbe numbers were about a quarter too high, and absorption near the edge was often only half the measured."}, "notes": ["Local fields would lower the index and the absorption most for light polarised perpendicular to its chains.", "The onsets share the error of HSE06's gap. We have no test on such crystals, and in our tests on nine compounds of Pd, Pt or Ir without moments, none an oxide, fluoride or chloride, HSE06 missed the measured gap by 0.3 eV on average, either way.", "Coordinates of k are in the reciprocal axes of the conventional cell.", "The remaining notes are on the crystal's structure and ground state.", "A real form can lie above another if it is made at high pressure or temperature. DFT can also misrank two forms, as r²SCAN puts rutile above anatase, and hcp Co above bcc."], "caution": "Some of these results are doubtful; see the notes after them.", "values": {"refractive_index_at_long_wavelengths": 2.2, "electronic_permittivity": 4.84, "refractive_index_at_589_nm": 2.35, "refractive_index_at_589_nm_by_polarisation": {"along a": 1.97, "along b": 2.44, "along c": 2.58}, "birefringence_at_long_wavelengths": 0.53, "birefringence_at_589_nm": 0.611, "abbe_number": null, "onset_of_direct_absorption_at_1_per_μm_eV": 2.84, "onset_above_band_gap_eV": 0.51, "onset_of_direct_absorption_at_10_per_μm_eV": 3.02, "direct_absorption_at_589_nm_per_μm": 0, "efficiency_of_an_ideal_solar_cell_0.5_μm_thick_by_direct_absorption_percent": 5.1}, "measured": ["Measured: refractive index 2.145 (PdCl2 type, at 589 nm, least principal value).", "Measured: refractive index 2.17 (PdCl2 type, at 589 nm, middle principal value)."], "structure": {"cell": {"a": 3.675, "b": 10.851, "c": 3.374}, "sites": [["Pd", "2a", 0, 0, 0], ["Cl", "4g", 0.3325, 0.3654, 0]], "relaxed_in": "r²SCAN+rVV10", "starting_structure": "a measured one from the Crystallography Open Database"}, "ground_state": {"method": "r²SCAN+rVV10", "program": "dft", "energy_above_hull_meV_per_atom": 36, "magnetic_order": "none"}, "notes_on_the_results": {"notes": ["Every transition is moved up by 1.39 eV, which makes the least direct gap 2.84 eV, as in HSE06. The band gap in HSE06 is 2.33 eV, and without phonons nothing is absorbed between the two.", "The transition across r²SCAN+rVV10's least direct gap, at a point near k = (0.43, 0.06, 0.26), is weak: its Kane energy 2|p|²/m is 0.03 eV, as a mean over polarisations (0.08 along a, 0.00 along b and 0.00 along c). The first transition at that point whose mean Kane energy is 1 eV or more lies 2.43 eV higher.", "The polarisations' onsets lie close together: their spread, from where one reaches 1 per μm to where all do, is 0.07 eV.", "Up to 10 eV, the mean ε₂, smoothed by 0.1 eV, has 5 peaks, of which the lowest in energy and the most prominent are 3.7 at 3.3 eV, 9.0 at 5.2 eV, 5.0 at 6.9 eV and 4.5 at 8.0 eV.", "The mean index rises by 0.1652 from 656 to 486 nm, for an Abbe number of 8.2, which doesn't count, since with phonons the crystal would absorb some of that light across its indirect gap.", "Sunlight (AM1.5G) offers 8.6 mA/cm² above the band gap of 2.33 eV, of which a film 500 nm thick on a mirror, with no reflection at its front, absorbs 2.8 by direct transitions. With only the radiative loss of a perfect absorber with that gap, a film's efficiency would be 5.1%. With so indirect a gap a real film also absorbs with a phonon's help, as silicon does, and could be far more efficient.", "The remaining notes are on the crystal's structure and ground state.", "The crystal lies 36 meV per atom above another structure of this formula, one from the Materials Project in space group P2_1/c.", "In our tests on compounds of Rh, Ir, Pd, Pt or Au with oxygen or a halogen, so narrow a gap in r²SCAN+rVV10 was typically 45 to 65% narrower than HSE06's, which may itself be too wide."]}, "run_times": {"this_property": ["HSE06 single point with band energies (6 atoms, 120 k-points, bands at 9 k-points): 23 s on 16 vCPUs (Intel Xeon).", "r²SCAN+rVV10 single point with independent-particle optics (6 atoms, 120 k-points, 68 bands, k·p interpolation between the k-points): 53 s on 4 vCPUs (Intel Xeon).", "r²SCAN+rVV10 single point with independent-particle optics (6 atoms, 120 k-points, 1 k-point for the optics, 20 empty bands): 19 s on 4 vCPUs (Intel Xeon).", "Together these used 11 vCPU-minutes."]}}